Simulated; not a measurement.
{"formula": "C14H10HgN6S2", "space_group": "C2/c", "property": "refractive index and optical absorption", "method": {"name": "r²SCAN+rVV10 by independent particles, moved to HSE06's gap, without excitons, local fields, phonons or spin–orbit coupling", "program": "dft", "known_error": "In our tests on 54 crystals with direct gaps over 1.2 eV, it missed the refractive index measured below the gap by 3% on average, while Abbe numbers were about a quarter too high, and absorption near the edge was often only half the measured."}, "notes": ["Local fields would lower the index and the absorption most for light polarised perpendicular to its chains. If p, d or f levels of Hg form a band edge, spin–orbit coupling mixes them, which can brighten a weak or forbidden transition, though not one that parity forbids.", "The onsets share the error of HSE06's gap. In our tests on 150 semiconductors to which it gave 1 to 4 eV, HSE06 missed the measured gap by 0.3 eV on average, and was up to about 1 eV too narrow in ionic ones.", "The remaining notes are on the crystal's structure and ground state.", "The gap in r²SCAN+rVV10 is typically 20 to 30% too narrow, by our tests."], "structure": {"cell": {"a": 14.257, "b": 6.982, "c": 16.333, "beta": 96.61}, "sites": [["Hg", "4e", 0, 0.008, 0.25], ["C", "8f", 0.0366, 0.4325, 0.6113], ["C", "8f", 0.041, 0.396, 0.1536], ["C", "8f", 0.0501, 0.3731, 0.9294], ["C", "8f", 0.0593, 0.1966, 0.9772], ["C", "8f", 0.1171, 0.3367, 0.3831], ["C", "8f", 0.1282, 0.4928, 0.9266], ["C", "8f", 0.2072, 0.0891, 0.8228], ["N", "8f", 0.0101, 0.0778, 0.5257], ["N", "8f", 0.0341, 0.2822, 0.3433], ["N", "8f", 0.2421, 0.1045, 0.8908], ["H", "8f", 0.0998, 0.3489, 0.6083], ["H", "8f", 0.1072, 0.3456, 0.1856], ["H", "8f", 0.1256, 0.1699, 0.0159], ["H", "8f", 0.176, 0.2399, 0.3804], ["H", "8f", 0.1961, 0.4537, 0.9588], ["S", "8f", 0.1619, 0.0666, 0.7249]], "relaxed_in": "r²SCAN+rVV10", "starting_structure": "a measured one from the Crystallography Open Database"}, "values": {"refractive_index_at_long_wavelengths": 1.91, "electronic_permittivity": 3.65, "refractive_index_at_589_nm": 2.0, "refractive_index_at_589_nm_by_polarisation": {"at 24° from c": 1.85, "at 30° from a": 2.04, "along b": 2.1}, "birefringence_at_long_wavelengths": 0.185, "birefringence_at_589_nm": 0.244, "abbe_number": 12, "onset_of_direct_absorption_at_1_per_μm_eV": 3.44, "onset_above_band_gap_eV": 0.27, "onset_of_direct_absorption_at_10_per_μm_eV": 3.69, "direct_absorption_at_589_nm_per_μm": 0, "efficiency_of_an_ideal_solar_cell_0.5_μm_thick_by_direct_absorption_percent": 1.6}, "ground_state": {"method": "r²SCAN+rVV10", "program": "dft", "energy_above_hull_meV_per_atom": 309, "magnetic_order": "none"}, "notes_on_the_results": {"notes": ["Every transition is moved up by 0.95 eV, which makes the least direct gap 3.22 eV, as in HSE06. The band gap in HSE06 is 3.18 eV, and without phonons nothing is absorbed between the two.", "The transition across r²SCAN+rVV10's least direct gap, at Γ, is forbidden or nearly so: its Kane energy 2|p|²/m is under 0.01 eV. The first transition at that point whose mean Kane energy is 1 eV or more lies 0.53 eV higher.", "The polarisations' onsets lie close together: their spread, from where one reaches 1 per μm to where all do, is 0.01 eV.", "Up to 10 eV, the mean ε₂, smoothed by 0.1 eV, has 5 peaks, of which the lowest in energy and the most prominent are 5.5 at 3.9 eV, 2.9 at 5.5 eV, 3.0 at 6.3 eV and 4.1 at 7.1 eV.", "Sunlight (AM1.5G) offers 1.1 mA/cm² above the band gap of 3.18 eV, of which a film 500 nm thick on a mirror, with no reflection at its front, absorbs 0.6. With only the radiative loss of a perfect absorber with that gap, a film's efficiency would be 1.6%."]}, "run_times": {"this_property": ["HSE06 single point with band energies (66 atoms, 15 k-points, bands at 5 k-points): 47 s on 32 vCPUs (AMD EPYC).", "r²SCAN+rVV10 single point with independent-particle optics (66 atoms, 24 k-points, 308 bands, k·p interpolation between the k-points): 61 s on 16 vCPUs (AMD EPYC).", "r²SCAN+rVV10 single point with independent-particle optics (66 atoms, 24 k-points, 1 k-point for the optics, 90 empty bands): 44 s on 16 vCPUs (AMD EPYC).", "Together these used 53 vCPU-minutes."]}}